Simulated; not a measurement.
{"formula": "YAg2Au8", "space_group": "C2/m", "property": "plasma frequency and Fermi velocity", "method": {"name": "r²SCAN", "program": "The DFT code and BoltzTraP2 26.3.1", "known_error": "In our tests on 28 metals, its plasma frequencies missed the measured ones by 13% in the median and were mostly too high, most of all in the magnets Fe and FeSn, at 1.7 and 2.6 times the measured."}, "notes": ["BoltzTraP2 interpolated the bands from 783 irreducible k-points. The sums over the Fermi surface are at 300 K, without spin–orbit coupling. The plasma frequency is Drude's, unscreened. All electrons are taken to have one mean free path λ, which isn't calculated. Correlations that make electrons heavier are left out."], "values": {"plasma_frequency_eV": 4.85, "rms_fermi_velocity_1e5_m_per_s": 7.79, "resistivity_times_mean_free_path_1e-16_ohm_m2": 17.5, "lowest_plasma_frequency_eV": 4.51, "highest_plasma_frequency_eV": 5.14, "resistivity_times_mean_free_path_along_best_axis_1e-16_ohm_m2": 15.6, "resistivity_times_mean_free_path_along_worst_axis_1e-16_ohm_m2": 19.8}, "structure": {"cell": {"a": 15.194, "b": 4.157, "c": 6.602, "beta": 105.35}, "sites": [["Y", "2a", 0, 0, 0], ["Ag", "4i", 0.2747, 0, 0.3649], ["Au", "4i", 0.0951, 0, 0.4574], ["Au", "4i", 0.1837, 0, 0.915], ["Au", "4i", 0.3602, 0, 0.8116], ["Au", "4i", 0.4538, 0, 0.2792]], "relaxed_in": "r²SCAN", "starting_structure": "a calculated one from the Alexandria database"}, "ground_state": {"method": "r²SCAN", "program": "dft", "energy_above_hull_meV_per_atom": 19, "magnetic_order": "none"}, "notes_on_the_results": {"notes": ["The plasma frequency is 5.14 eV at 16° from [10−1], 4.87 along b and 4.51 at 28° from [101], with a root mean square of 4.85. On their own k-mesh, these sums have 0.27 states per eV and atom at the Fermi level.", "The resistivity times λ is 15.6 × 10⁻¹⁶ Ω m² at 8° from [10−1], 17.5 along b and 19.8 at 28° from the normal to the ab plane, with a harmonic mean of 17.5."]}, "run_times": {"this_property": ["r²SCAN single point with band energies, 5 runs (11 atoms, 225 k-points): from 17 s (bands at 320 k-points) to 38 s (bands at 313 k-points) on 16 vCPUs, summing to 2.1 min.", "BoltzTraP2, band interpolation and Boltzmann transport, 3 runs (11 atoms, 5 bands): from 10 s (313 irreducible k-points) to 13 s (783 irreducible k-points) on 4 vCPUs (AMD EPYC), summing to 34 s.", "Together these used 37 vCPU-minutes."]}}